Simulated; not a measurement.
{"step": "Rh(acac)(cod)* → Rh(cod)* + acac*", "covered_by": "Si*, 16 in the cell, or 10.2 a nm²", "abbreviations": {"acac": "acetylacetonate, C5H7O2", "cod": "1,5-cyclooctadiene, C8H12"}, "face": "Rh(111)", "about": "Part of a network of reactions for the thermal atomic layer deposition of Rh on itself. The slab was cut from the crystal at rev-vdW-DF2's lattice (a = 3.811 Å), and is 6.6 Å thick, with its lowest 50% of atoms held. In rev-vdW-DF2's tests of this slab with Cl, CO and an adatom, a finer k-mesh than the energies' moved an energy of adsorption by up to 0.01 eV (0.6%), a wider cell (where the site was the same) by 0.04 eV (2.1%), and more held layers by 0.06 eV (3.0%), where the percentages are of those energies' mean size. The clean slab has no moment in rev-vdW-DF2, but r²SCAN+rVV10 has a magnetic state that is 3 meV an atom lower, which isn't used.", "method": "Plane-wave PAW DFT in our DFT code. rev-vdW-DF2 made the structures and vibrations, from starts that learned potentials proposed, and r²SCAN+rVV10, optB88-vdW and RPBE are single points on those structures. optB88-vdW is close kin to rev-vdW-DF2, so their agreement shows little. RPBE has no dispersion, so it binds large fragments too weakly, to the slab and to each other. A star marks what is adsorbed. Energies are electronic, with no zero-point energy unless they say so. PET-MAD ran with D3 dispersion. The slab is Rh100, with its lowest 50 atoms held, in a cell of 1.57 nm² by 27.5 Å, with a dipole correction. Its k-mesh is 2×2 shifted for structures and 3×3 for energies, which are extrapolated from a Gaussian smearing of 0.2 eV. Each energy had a search for lower electronic states. rev-vdW-DF2's also tested for a magnet, and the other methods have spin only where it found one. In a bond or a structure the slab's atoms are marked (s) and the layer's (l), and z is from the slab's highest atom under the layer alone. Atoms count as bonded within 1.22 times the sum of their covalent radii plus 0.1 Å, and hollows of different stacking aren't told apart. Wavenumbers are with the slab held still, so by the reduced mass the stretch of a bond to one of its atoms is too low, by up to about half where that atom is much the lighter. The layer is held still too, so the stretch of a heavy atom's bond to one of its light atoms can be several times too low. The layer serves as the surface. Its atoms stay near their places in the lowest arrangement found in which all touch the slab, and none of the slab's moves by over about 1.8 Å. Each energy is taken against that layer alone. Whatever the equation names is added to the whole layer. Whether such a layer would form, or last at a process's temperature, isn't tested here. Each reactant and product is at its lowest found, in a cell of its own with the whole layer.", "the_layer_alone_in_rev-vdW-DF2": {"copies_by_their_bonds": {"Si to 3 Rh": 16}, "contacts_of_bonding_length_between_copies": {"Si–Si": 19}}, "search": "The learned potential PET-MAD began 32 scans, and refined the lowest. DFT tried 2 of its lowest paths, and a lower one may exist. Moves between sites are taken to be faster than the step.", "known_errors": ["Against 15 barriers of small molecules on Ru, Rh, Ir and NiAl, derived from measurements (three are those of functionals that match molecular beams, one of them RPBE), the mean absolute error was 0.41 eV (46% of the mean size) in rev-vdW-DF2, 0.50 (55%) in r²SCAN+rVV10, 0.35 (39%) in optB88-vdW and 0.16 (18%) in RPBE. On average rev-vdW-DF2 put the 7 from the gas 0.56 eV (77%) too low, the 5 splittings on the surface 0.29 eV (31%) too low and the 3 recombinations 0.28 eV (22%) too high. In rev-vdW-DF2, 29 differences between them of over 0.2 eV (0.87 on average) were 58% off, and 86% had the right sign. So rev-vdW-DF2 missed our pass mark (0.2 eV and 25%, with differences under 50% off and 85% right in sign). RPBE met it. Trends between faces are barely tested. No measured case had a halogen, a precursor or a large ligand, or was on Mo or a silicide.", "In all 26 whole reactions that were checked against tabulated enthalpies (of metal halides, carbonyls and RuO₄), all four methods put the way from the gaseous precursor to the film too far uphill, by a mean 1.6 to 1.9 eV a molecule (47% to 57% of the mean size). Their spread doesn't show this error, and how it's shared among the steps is unknown.", "That check is of clean faces. Among spectators only two values were checked, water's binding among O on Ru and CO's barrier to burning among O on Rh (with 0.44 of a layer, against the measured 0.5), and the mean absolute error was 0.18 eV (20% of the mean size) in rev-vdW-DF2, 0.33 (37%) in r²SCAN+rVV10, 0.18 (21%) in optB88-vdW and 0.27 (30%) in RPBE. These are too few for a pass.", "A lower arrangement may exist. A fragment that is no step's reactant has seldom had such a start.", "Of 161 random states and tops on covered faces, a search twice as long from another seed found one lower by over 0.1 eV for 29 (18%), by 1.12 eV at most, and only a higher one for 25. It found one for 1 of the 2 that had none.", "In 14 random cases with no spin in the narrower cells, VASP's r²SCAN+rVV10 gave the saddles' heights over their two ends within 0.008 eV of this program's on average (1.0% of their mean size), and 0.04 eV at worst."], "outcome": "On the lowest proposed path DFT couldn't converge this step's saddle, so the barrier is only an estimate, which may be too high or too low. The top is no stationary point: DFT relaxed it with its reacting coordinates held where PET-MAD's path was highest, and with springs on any other bond within the adsorbate that was about to part. Its distances from the slab were held too, as a first relaxation slid away from that point or was otherwise unsound. ", "top_above_the_reactants_eV": {"clean": {"rev-vdW-DF2": 0.35, "r²SCAN+rVV10": 0.48, "optB88-vdW": 0.36, "RPBE": 0.08}}, "top_above_the_free_molecule_eV": {"clean": {"rev-vdW-DF2": -2.33, "r²SCAN+rVV10": -2.9, "optB88-vdW": -2.38, "RPBE": 0.59}}, "in_rev-vdW-DF2": {"apart": {"Rh(acac)(cod)*": "Rh to 3 Si; O to 1 Si (×2); C to 1 Si"}, "at_the_top": {"bonds_to_the_slab_Å": {"Rh1–Si(l)": [2.27, 2.32], "O7–Si(l)": [1.7], "C10–Si(l)": [2.0], "O15–Si(l)": [1.7]}, "own_bonds_Å": {"C2–C6": 1.49, "C6–O7": 1.36, "C6–C8": 1.35, "C8–C10": 1.49, "C10–C11": 1.51, "C10–O15": 1.45, "Rh1–C16": 2.18, "Rh1–C18": 2.26, "C16–C18": 1.4, "C18–C20": 1.5, "C20–C23": 1.54, "Rh1–C26": 2.23, "C23–C26": 1.52, "Rh1–C28": 2.25, "C26–C28": 1.4, "C28–C30": 1.51, "C16–C33": 1.52, "C30–C33": 1.55}, "bader_charge_e": -2.35, "bader_charges_e": {"Rh1": -0.23, "C2": 0.03, "C6": 0.49, "O7": -1.36, "C8": -0.05, "C10": -0.08, "C11": 0.03, "O15": -1.28, "C16": -0.09, "C18": -0.08, "C20": 0.05, "C23": 0.05, "C26": -0.08, "C28": -0.1, "C30": 0.05, "C33": 0.05}, "work_function_eV": {"the_layer_alone": 5.13, "with_it": 4.04}, "wavenumbers_cm-1": "38i 50 56 60 64 97 120 127 152 160 168 179 183 219 223 246 251 270 282 296 299 308 334 336 379 390 432 457 477 523 540 598 641 664 676 705 743 751 754 783 800 815 835 843 867 900 933 947 947 962 972 994 1007 1014 1026 1050 1066 1072 1143 1151 1158 1170 1196 1205 1213 1223 1283 1290 1294 1319 1324 1348 1353 1359 1361 1409 1410 1412 1418 1420 1426 1433 1461 1477 1485 1612 2887 2890 2918 2925 2937 2946 2951 2953 2972 2975 2986 2989 2994 3017 3022 3026 3036 3043 3093"}}, "notes": ["Rh(acac)(cod)* is bound differently on the clean face (Rh to 2 Rh; C to 1 Rh (×3); O to 1 Rh (×2)), so the two faces' values are of unlike states.", "On the clean face, the Rh–O distance is already 2.63 Å in the minimum before the saddle, which is past what counts as a bond."], "doubts": ["Some of these results are doubtful; see the notes after them."], "notes_on_the_results": {"doubts": ["Rh(acac)(cod)* is 0.29 eV higher in rev-vdW-DF2 in the lowest pose found with no bond past the usual limit.", "In rev-vdW-DF2 2 of 4 starts of Rh(acac)(cod)* didn't stay as they were. The lowest of those became Rh(cod)* + acac*, 0.39 eV below the given state, which may be short-lived."]}, "run_times": ["a search for a fragment's layers with the learned potential PET-MAD (133 atoms): 6,800 s on 16 vCPUs (Intel Xeon).", "anneals by molecular dynamics, and relaxations with a learned potential, and not DFT (116 atoms): 136 s on one shared H100.", "relaxations with a learned potential, and not DFT (116 atoms): 2 s on one shared H100.", "rev-vdW-DF2 relaxation of a slab in our DFT code, 5 runs (116 atoms): 105 to 157 s each on 16 vCPUs (AMD EPYC, Intel Xeon).", "rev-vdW-DF2 single point on a slab in our DFT code, with a search for lower electronic states, 3 runs (116 atoms): 72 to 1,750 s each on 16 vCPUs (AMD EPYC, Intel Xeon).", "a search for a fragment's poses with the learned potential PET-MAD (151 atoms): 4,285 s on 16 vCPUs (Intel Xeon).", "a search for a step's saddles with the learned potential PET-MAD (151 atoms): 3,026 s on 16 vCPUs (Intel Xeon).", "rev-vdW-DF2 search for a saddle and its ends in our DFT code, with the learned potential PET-MAD choosing the steps (151 atoms): 12,592 s on 16 vCPUs (Intel Xeon).", "r²SCAN+rVV10 single point on a slab in our DFT code, with a search for lower electronic states, 2 runs (116 to 151 atoms): 488 to 1,183 s each on 16 vCPUs (AMD EPYC, Intel Xeon).", "optB88-vdW single point on a slab in our DFT code, with a search for lower electronic states, 2 runs (116 to 151 atoms): 141 to 394 s each on 16 vCPUs (Intel Xeon).", "RPBE single point on a slab in our DFT code, with a search for lower electronic states, 2 runs (116 to 151 atoms): 363 to 378 s each on 16 vCPUs (Intel Xeon).", "rev-vdW-DF2 relaxation of a held top in our DFT code, with the learned potential PET-MAD choosing the steps (151 atoms): 337 s on 16 vCPUs (AMD EPYC).", "a run of our DFT code that needed more memory (151 atoms): 799 s on 16 vCPUs (Intel Xeon).", "rev-vdW-DF2 single point on a slab in our DFT code, with a search for lower electronic states (151 atoms): 1,755 s on 32 vCPUs (Intel Xeon).", "rev-vdW-DF2 force constants of an adsorbate by finite differences in our DFT code, 6 runs (151 atoms): 1,466 to 3,109 s each on 16 vCPUs (AMD EPYC, Intel Xeon)."]}